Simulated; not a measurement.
{"formula": "LaAcInN3", "space_group": "P2_1/m", "property": "band gap", "method": {"name": "HSE06, without phonons or spin–orbit coupling, but for the values that name the coupling", "program": "dft", "known_error": "In our tests on 150 semiconductors to which it gave 1 to 4 eV, HSE06 missed the measured gap by 0.3 eV on average, and was up to about 1 eV too narrow in ionic ones."}, "notes": ["HSE06's band edges were sought on its k-mesh, at points where the ground state's bands lie at or near their edges, and where its own levels pointed to a narrower gap. So a place that symmetry doesn't fix is usually taken from those bands, and is only rough.", "The change that spin–orbit coupling makes to the gap is from HSE06 made self-consistent with it.", "Coordinates of k are in the reciprocal axes of the conventional cell."], "structure": {"cell": {"a": 6.279, "b": 3.614, "c": 9.186, "beta": 96.15}, "sites": [["La", "2e", 0.2435, 0.25, 0.4537], ["In", "2e", 0.8153, 0.25, 0.8429], ["Ac", "2e", 0.6838, 0.25, 0.1819], ["N", "2e", 0.0343, 0.25, 0.6726], ["N", "2e", 0.2609, 0.25, 0.034], ["N", "2e", 0.5329, 0.25, 0.6603]], "relaxed_in": "r²SCAN", "starting_structure": "a calculated one from the Alexandria database"}, "values": {"band_gap_eV": 1.75, "gap_type": "indirect", "valence_top_at": "zone-boundary point k = (0, 0, 0.5)", "conduction_bottom_at": "near k = (0.05, 0, −0.1)", "least_direct_gap_eV": 1.81, "least_direct_gap_at": "near k = (0.02, 0, −0.11)", "band_gap_with_spin_orbit_eV": 1.76, "least_direct_gap_with_spin_orbit_eV": 1.81}, "ground_state": {"method": "r²SCAN", "program": "dft", "energy_above_hull_meV_per_atom": 0, "band_gap_eV": 1.24, "band_gap_with_spin_orbit_eV": 1.25, "magnetic_order": "none"}, "notes_on_the_results": {"notes": ["At their nearest, the two edges' k-points lie 0.29 Å⁻¹ apart."]}, "run_times": {"this_property": ["HSE06 single point with band energies, 2 runs (12 atoms): 21 s (30 k-points, bands at 2 k-points) and 31 s (72 k-points, bands at 5 k-points) on 16 vCPUs (Intel Xeon).", "HSE06+SOC single point with band energies (12 atoms, 30 k-points, bands at 2 k-points): 11 min on 32 vCPUs (Intel Xeon).", "Together these used 6.0 vCPU-hours."]}}